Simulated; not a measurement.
{"formula": "Y4PdCu3", "space_group": "Pmm2", "property": "orbital make-up of the electronic states", "method": {"name": "r²SCAN, with Löwdin's projections of the states", "program": "our DFT code", "known_error": "In our tests on 61 crystals, our DFT code and VASP agreed within 0.05 eV on a centre and 1 point on a share nine times in ten, but another choice of orbitals often changes a share by 10 to 60% of itself, and typically moves a centre by 0.1 eV, or by 0.3 for an early metal's d and 0.7 for a metal's p."}, "notes": ["Our DFT code projects the states on free atoms' orbitals, made orthogonal by Löwdin's method, and our own script averages over energy, so counts and shares are approximate.", "A shell's centre is the mean energy of the middle 80% of its filled states, over all its element's atoms, and its marks are the means around their 10% and 90% points. Its count includes its share of the bonds, so a formally empty shell has one too.", "Energies are from the Fermi level, and states are counted down to −12 eV, or −17 for Y 4d. A shell may have gaps between its marks, so its centre is a mean and needn't be a level. Weight in a distant band can pull a mark far out, and the centre too.", "Densities of states are of both spins, and are converged to about 5%, except beside narrow peaks and in dips. Those at the Fermi level are averaged over about 0.1 eV, so beside a steep edge they take in its tail.", "The rest of the states lies in shells that aren't named, such as most elements' outer s, or in no orbital, as between the atoms. Most metals' empty p shells aren't projected on, so their neighbours' counts and shares take in part of that weight.", "The d shell of Y is wide enough to take in part of the neighbours' states, so its weight in the filled states and at the Fermi level can be too high."], "values": {"filled_shells": {"Y 4d": {"electrons_per_atom": 2.1, "centre_eV": -1.97, "lower_mark_eV": -4.2, "upper_mark_eV": -0.3}, "Pd 4d": {"electrons_per_atom": 9.3, "centre_eV": -3.63, "lower_mark_eV": -4.3, "upper_mark_eV": -2.6}, "Cu 3d": {"electrons_per_atom": 9.7, "centre_eV": -3.36, "lower_mark_eV": -3.9, "upper_mark_eV": -2.8}}, "states_at_the_fermi_level_per_eV_per_atom": 0.7, "mean_states_per_eV_per_atom_in_ranges_from_the_fermi_level": {"−1.5 to 0 eV": 0.54, "−0.3 to 0 eV": 0.59, "0 to 0.3 eV": 0.81, "0 to 1.5 eV": 0.97}, "shares_at_the_fermi_level_percent": {"Y 4d": 70, "Cu 3d": 4, "Pd 4d": 2, "the rest": 25}, "states_at_the_fermi_level_per_eV_per_atom_of_its_element": {"Y 4d": 0.98, "Pd 4d": 0.088, "Cu 3d": 0.066}}, "structure": {"cell": {"a": 3.744, "b": 4.494, "c": 10.357}, "sites": [["Y", "1a", 0, 0, 0], ["Y", "1b", 0, 0.5, 0.2766], ["Y", "1c", 0.5, 0, 0.4986], ["Y", "1d", 0.5, 0.5, 0.7765], ["Pd", "1a", 0, 0, 0.7152], ["Cu", "1b", 0, 0.5, 0.561], ["Cu", "1c", 0.5, 0, 0.2085], ["Cu", "1d", 0.5, 0.5, 0.0673]], "relaxed_in": "r²SCAN", "starting_structure": "a calculated one from the Alexandria database"}, "ground_state": {"method": "r²SCAN", "program": "our DFT code", "energy_above_hull_meV_per_atom": 6, "magnetic_order": "none"}, "notes_on_the_results": {"notes": ["Within 1.5 eV of the Fermi level the density of states, per eV and atom and averaged over about 0.1 eV, is highest (1.13) at +0.65 eV. Within 1.5 eV of the Fermi level it is lowest (0.23) at the lower end of that range."]}, "run_times": {"this_property": ["Our DFT code, r²SCAN single point with density of states (8 atoms, 320 k-points, 1,890-point k-mesh for the density of states): 70 s on 16 vCPUs (Intel Xeon)."]}}